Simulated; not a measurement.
{"formula": "BiOs2O6", "space_group": "C2/c", "property": "electric field gradients and quadrupole couplings", "method": {"name": "r²SCAN", "program": "dft", "known_error": "These runs use the DFT code's usual PAW data, as the ground state did."}, "notes": ["Spin–orbit coupling is left out, which can move the gradients at and beside Bi and Os. In our tests it moved some heavy elements' by next to nothing, and Bi's in Bi₂Se₃ by over half.", "We haven't compared a gradient at Os with measurement, so the known error doesn't cover it.", "The gradients are those of the magnetic state, whose order, uneven filling of the orbitals or slight distortion can give a site a gradient or an asymmetry that the structure's symmetry forbids. Where it makes a site's atoms differ, the largest is given. An NQR line leaves out the hyperfine field of that order, which would split it.", "The gradient at Os depends on how its open d shell is filled, which spin–orbit coupling, left out here, can change. In our tests on four salts of Fe with nearly degenerate d orbitals, the splittings were mostly 1.6 to 3 times too large.", "The remaining notes are on the crystal's structure and ground state.", "Without a U, r²SCAN can turn an insulating oxide or halide with moments into a metal.", "The magnetic orders were compared without spin–orbit coupling, which is strong on Os, and can change which is lowest.", "r²SCAN can give a metal moments that are too large, or that the real one lacks, and can choose the wrong order."], "caution": "Some of these results are doubtful; see the notes after them.", "structure": {"cell": {"a": 16.061, "b": 4.876, "c": 5.489, "beta": 92.35}, "sites": [["Bi", "4e", 0, 0.2342, 0.25], ["Os", "8f", 0.1796, 0.2648, 0.8844], ["O", "8f", 0.0697, 0.0987, 0.9144], ["O", "8f", 0.1351, 0.4657, 0.6058], ["O", "8f", 0.2159, 0.0273, 0.168]], "relaxed_in": "r²SCAN", "starting_structure": "a calculated one from the Open Quantum Materials Database"}, "values": {"sites": {"Bi": {"Vzz_1e21_V_per_m2": -38.2, "asymmetry": 0.48, "Vzz_axis": "along b", "isotope": "209Bi", "quadrupole_coupling_size_MHz": 389, "highest_NQR_line_MHz": 63.7}, "Os": {"Vzz_1e21_V_per_m2": 17.0, "asymmetry": 0.76, "isotope": "189Os", "quadrupole_coupling_size_MHz": 354, "highest_NQR_line_MHz": 193}, "O1": {"Vzz_1e21_V_per_m2": -8.55, "asymmetry": 0.76, "isotope": "17O", "quadrupole_coupling_size_MHz": 5.29, "highest_NQR_line_MHz": 1.46}, "O2": {"Vzz_1e21_V_per_m2": 7.2, "asymmetry": 0.23, "isotope": "17O", "quadrupole_coupling_size_MHz": 4.46, "highest_NQR_line_MHz": 1.32}, "O3": {"Vzz_1e21_V_per_m2": -9.43, "asymmetry": 0.51, "isotope": "17O", "quadrupole_coupling_size_MHz": 5.84, "highest_NQR_line_MHz": 1.67}}}, "ground_state": {"method": "r²SCAN", "program": "dft", "energy_above_hull_meV_per_atom": 0, "magnetic_order": "antiferromagnetic", "kind_of_order_is_decided_in_this_method": false}, "notes_on_the_results": {"notes": ["The gradients are for atoms at rest. Vzz is the tensor's principal value of largest size. A coupling is the size of eQVzz/h, for the isotope's tabulated quadrupole moment Q (Stone, IAEA, INDC(NDS)-0833, 2021, and for Bi arXiv:2503.19488). A site's number counts its element's sites in the structure's order.", "By Löwdin's projections in the DFT code, Bi's p orbital along the axis of Vzz holds 0.64 electrons, and the two across it 0.52 each on average. These counts move charge from anions to cations, so they compare only between sites with like neighbours, and to about 0.03 electron. In our tests an imbalance of under 0.2 electron followed the gradient poorly.", "At Os, O1, O2 and O3, a coarser mesh of k-points may change the gradient by up to a quarter, or by 0.04 × 10²¹ V/m² where it is small.", "The remaining notes are on the crystal's structure and ground state.", "The magnetic order is undecided, since the lowest states are too close to rank with confidence.", "Spin–orbit coupling takes the ground state's density of states at the Fermi level from 0.31 to 0.43 per eV per atom.", "Spin–orbit coupling takes the ground state's largest spin moment from 0.32 to 0.04 μB."]}, "run_times": {"this_property": ["r²SCAN single point with electric field gradients (18 atoms, 864 k-points, spin-polarised): 1.9 min on 16 vCPUs (Intel Xeon).", "r²SCAN single point with electric field gradients on a coarser k-mesh as a check (18 atoms, 400 k-points, spin-polarised): 2.4 min on 16 vCPUs (Intel Xeon).", "r²SCAN single point (18 atoms, 400 k-points, spin-polarised): 73 s on 16 vCPUs (AMD EPYC).", "Together these used 88 vCPU-minutes."]}}